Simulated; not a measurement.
{"formula": "Sr3TeSe2", "space_group": "P-3m1", "property": "spin–orbit splittings at the band edges", "method": {"name": "r²SCAN with spin–orbit coupling", "program": "dft", "known_error": "In our tests on 11 semiconductors with no atom heavier than tellurium, r²SCAN's split-off energies were typically 5% under the measured ones (in Carrier and Wei, arXiv:cond-mat/0403409), while its gaps are usually too narrow, and its spin splittings have had only one test against measurement (Sakano et al., arXiv:1205.3005)."}, "notes": ["The bands, and so the gap, were made self-consistent with spin–orbit coupling, with no atom moved.", "The crystal has an inversion, which with time reversal keeps every level twofold, so no band's spins are split.", "The remaining notes are on the crystal's structure and ground state.", "The gap in r²SCAN+rVV10 is typically 20 to 30% too narrow, by our tests.", "With spin–orbit coupling a gap in r²SCAN+rVV10 is usually too narrow, so it needn't be nearer the real one than the gap without."], "caution": "Some of these results are doubtful; see the notes after them.", "values": {"r²SCAN_gap_without_the_coupling_eV": 2.17, "r²SCAN_gap_with_the_coupling_eV": 1.93, "valence_top_at": "Γ", "conduction_bottom_at": "M", "valence_spin_splitting_meV": 0, "valence_spin_splitting_coefficient_α_eV_Å": 0, "conduction_spin_splitting_meV": 0, "conduction_spin_splitting_coefficient_α_eV_Å": 0}, "structure": {"cell": {"a": 4.51, "c": 11.07}, "sites": [["Sr", "1a", 0, 0, 0], ["Sr", "2d", "1/3", "2/3", 0.3195], ["Te", "1b", 0, 0, 0.5], ["Se", "2d", "1/3", "2/3", 0.8403]], "relaxed_in": "r²SCAN+rVV10", "starting_structure": "a calculated one from the Open Quantum Materials Database"}, "ground_state": {"method": "r²SCAN+rVV10", "program": "dft", "energy_above_hull_meV_per_atom": 15, "magnetic_order": "none"}, "notes_on_the_results": {"notes": ["Without the coupling, the valence edge at Γ has three levels within 302 meV. With it, the second pair of levels there lies 232 meV lower than the first, and the third 792 meV lower. The closest fit to one threefold level has a split-off energy of 625 meV. That doesn't count as a value, since levels so far apart may be unrelated, and fit by chance.", "Without the coupling, the conduction edge isn't a threefold level that lies clear of the other bands, so it gets no split-off energy."]}, "run_times": {"this_property": ["r²SCAN single point, 2 runs (6 atoms): 6 s (50 k-points) and 12 s (243 k-points) on 4 vCPUs (AMD EPYC).", "r²SCAN single point with band energies, 2 runs (6 atoms, 50 k-points): 9 s (bands at 20 k-points) and 10 s (bands at 52 k-points) on 4 vCPUs (AMD EPYC).", "r²SCAN+SOC single point with band energies (6 atoms, 50 k-points, with a search for the band edges over many further k-points): 7 s on 16 vCPUs (AMD EPYC).", "Together these used 4.3 vCPU-minutes."]}}